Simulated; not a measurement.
{"material": "amorphous Mg₀.₇Al₀.₃O₁.₁₅ on GaSb", "family": "amorphous insulators on silicon, germanium and other cubic channels", "design": {"channel": "GaSb", "host": "Mg", "guest": "Al", "share": 0.3, "nitrogen": 0}, "what": "one periodic stack of amorphous Mg₀.₇Al₀.₃O₁.₁₅ and GaSb(001), with two interfaces", "formula": "Al28Ga48Mg65O119Sb40", "method": "A stack is periodic, with two abrupt interfaces on GaSb(001), and has no native oxide, interlayer, hydrogen or fixed charge. Both of the channel's faces end in Ga. The insulator has just enough extra anions to take the electrons of the faces' cut bonds. The insulator was melted and quenched between the faces by the learned potential PET-MAD, with every mass set to 25 u, under restraints that keep the channel whole, its back bonds free of anions, the anions apart and the film unpolarised. Then r²SCAN relaxed it for up to about eight steps at one k-point, with the channel's inner planes held, and lined up the two sides by the potentials at their atoms. The insulator's edges are medians over 6 cells of the glass alone, which PET-MAD quenched and r²SCAN relaxed. They are from PBE0 with 1/ε∞ of exact exchange, in one snapshot of PET-MAD's zero-point and 300 K vibrations. The channel's edges are HSE06's at r²SCAN's lattice, with the valence edge raised as spin–orbit coupling raises r²SCAN's. The code is our DFT code, but for the channel's lattice and spin–orbit shift and the glass's ε∞, which are VASP's.", "check_against_measurements": {"summary": "This method failed its check, against internal photoemission from one group on 12 channels and photoemission from seven groups on silicon. Between channels, a change in the insulator's conduction edge over the channel's valence edge was 0.68 eV off (root mean square), where 0.5 was allowed and predicting no change gives 0.70. A change of insulator was 0.69 eV off for electrons, against 0.64, and 0.87 for holes, against 0.92. Without silica, both were about twice as far off as predicting no change. Against internal photoemission, the conduction edges of insulators other than silica lay 0.5 eV too low on silicon, on average, and 0.5 eV too high on germanium. Barriers for holes were 0.7 eV too high on average, and Al₂O₃'s and HfO₂'s on silicon 0.9 to 2.3 eV too high. Nine of the alloy channels weren't compared, SiGe among them. The channel's gap, which the barrier for electrons subtracts, is unchecked, as are the density, the permittivity and the bonds.", "properties": {}}, "caveats": ["The potential feels no long-range field, and it sets where the ions near the interface end up, and so the interface's dipole. Melting eight pairs again in r²SCAN moved their mean barriers by up to 0.7 eV, and the standard errors leave that out.", "A stack has a gap if r²SCAN gives it over 0.3 eV at its one k-point. The others are averaged in, and the mean is unsound if they are the majority.", "By our own rule, a cell is partly crystallised if its cations' strongest Bragg peak is over half a perfect crystal's. Glassy ones have 0.15 to 0.4 of it, and some lie between.", "The hybrid's gaps of these glasses can miss those of real films by about 2 eV either way. Silica's is 9.9 eV against a measured 8.9 (Afanas'ev and Stesmans, 2000)."], "this_stack": {"electron_barrier_ev": 2.159, "hole_barrier_ev": 3.471, "r2scan_gap_at_one_k_point_ev": 1.046}, "mean_of_all_stacks": {"electron_barrier_ev": 2.157, "hole_barrier_ev": 3.474, "percent_with_a_gap": 90.0}, "partly_crystallised": false, "strongest_bragg_peak_of_the_cations": 0.138, "mean_atom_of_the_channel_faces": {"bonds_to_insulator_anions": 1.875, "bonds_to_insulator_cations": 0.188, "bonds_along_the_face": 0.0, "share_with_under_four_bonds": 0.125}, "largest_force_left_ev_angstrom": 0.079, "quench_ps": 14.4, "structure_from_learned_potential": {"lattice_angstrom": [[12.272, 0.0, 0.0], [0.0, 12.272, 0.0], [0.0, 0.0, 34.357]], "sites_fractional": [["Ga", 0.0385, 0.032, 0.4341], ["Ga", 0.2581, 0.3057, 0.4527], ["Ga", 0.9898, 0.4747, 0.4433], ["Ga", 0.2939, 0.7782, 0.4443], ["Ga", 0.4756, 0.0004, 0.4557], ["Ga", 0.7702, 0.2894, 0.4459], ["Ga", 0.4619, 0.4942, 0.4433], ["Ga", 0.7515, 0.738, 0.4552], ["Sb", 0.1238, 0.373, 0.3975], ["Sb", 0.3712, 0.1424, 0.4092], ["Sb", 0.1291, 0.8648, 0.4017], ["Sb", 0.3813, 0.6378, 0.3957], ["Sb", 0.6163, 0.3804, 0.4033], ["Sb", 0.8717, 0.1325, 0.4031], ["Sb", 0.6236, 0.8786, 0.4114], ["Sb", 0.8724, 0.6231, 0.4052], ["Ga", 0.9982, 0.2476, 0.3554], ["Ga", 0.254, 0.0064, 0.3601], ["Ga", 0.9957, 0.7467, 0.3576], ["Ga", 0.2502, 0.5033, 0.3562], ["Ga", 0.4983, 0.2479, 0.3587], ["Ga", 0.7481, 0.9965, 0.36], ["Ga", 0.5134, 0.7616, 0.3566], ["Ga", 0.7461, 0.5011, 0.3582], ["Sb", 0.125, 0.125, 0.3125], ["Sb", 0.375, 0.375, 0.3125], ["Sb", 0.125, 0.625, 0.3125], ["Sb", 0.375, 0.875, 0.3125], ["Sb", 0.625, 0.125, 0.3125], ["Sb", 0.875, 0.375, 0.3125], ["Sb", 0.625, 0.625, 0.3125], ["Sb", 0.875, 0.875, 0.3125], ["Ga", 0.0, 0.0, 0.2679], ["Ga", 0.25, 0.25, 0.2679], ["Ga", 0.0, 0.5, 0.2679], ["Ga", 0.25, 0.75, 0.2679], ["Ga", 0.5, 0.0, 0.2679], ["Ga", 0.75, 0.25, 0.2679], ["Ga", 0.5, 0.5, 0.2679], ["Ga", 0.75, 0.75, 0.2679], ["Sb", 0.125, 0.375, 0.2232], ["Sb", 0.375, 0.125, 0.2232], ["Sb", 0.125, 0.875, 0.2232], ["Sb", 0.375, 0.625, 0.2232], ["Sb", 0.625, 0.375, 0.2232], ["Sb", 0.875, 0.125, 0.2232], ["Sb", 0.625, 0.875, 0.2232], ["Sb", 0.875, 0.625, 0.2232], ["Ga", 0.0, 0.25, 0.1786], ["Ga", 0.25, 0.0, 0.1786], ["Ga", 0.0, 0.75, 0.1786], ["Ga", 0.25, 0.5, 0.1786], ["Ga", 0.5, 0.25, 0.1786], ["Ga", 0.75, 0.0, 0.1786], ["Ga", 0.5, 0.75, 0.1786], ["Ga", 0.75, 0.5, 0.1786], ["Sb", 0.125, 0.125, 0.1339], ["Sb", 0.375, 0.375, 0.1339], ["Sb", 0.125, 0.625, 0.1339], ["Sb", 0.375, 0.875, 0.1339], ["Sb", 0.625, 0.125, 0.1339], ["Sb", 0.875, 0.375, 0.1339], ["Sb", 0.625, 0.625, 0.1339], ["Sb", 0.875, 0.875, 0.1339], ["Ga", 0.9957, 0.0024, 0.0899], ["Ga", 0.2543, 0.2493, 0.0885], ["Ga", 0.9988, 0.498, 0.0896], ["Ga", 0.2512, 0.7533, 0.0892], ["Ga", 0.5043, 0.0015, 0.0868], ["Ga", 0.7452, 0.2555, 0.0876], ["Ga", 0.4969, 0.5042, 0.0905], ["Ga", 0.7491, 0.7531, 0.0897], ["Sb", 0.1201, 0.3692, 0.0459], ["Sb", 0.3891, 0.1385, 0.0415], ["Sb", 0.1284, 0.8841, 0.0452], ["Sb", 0.3843, 0.6354, 0.0454], ["Sb", 0.6154, 0.3899, 0.0421], ["Sb", 0.8685, 0.1209, 0.0447], ["Sb", 0.6423, 0.8826, 0.0412], ["Sb", 0.8689, 0.6231, 0.0463], ["Ga", 0.0202, 0.2133, 0.0028], ["Ga", 0.2368, 0.0274, 0.0029], ["Ga", 0.022, 0.7297, 0.0096], ["Ga", 0.2342, 0.519, 0.0104], ["Ga", 0.5009, 0.2816, 0.987], ["Ga", 0.7837, 0.9852, 0.9894], ["Ga", 0.5305, 0.7441, 0.0], ["Ga", 0.7208, 0.5338, 0.9967], ["O", 0.9982, 0.1796, 0.6474], ["Al", 0.0125, 0.5496, 0.5288], ["Mg", 0.2808, 0.1938, 0.9518], ["Mg", 0.6986, 0.3793, 0.6806], ["Mg", 0.479, 0.4109, 0.7325], ["Al", 0.3578, 0.7598, 0.5279], ["Mg", 0.3468, 0.4461, 0.9173], ["Mg", 0.59, 0.3164, 0.9058], ["O", 0.4829, 0.9698, 0.8239], ["O", 0.625, 0.2698, 0.9586], ["O", 0.9583, 0.3534, 0.7768], ["Mg", 0.8157, 0.4572, 0.8935], ["O", 0.5696, 0.381, 0.8527], ["Mg", 0.238, 0.8629, 0.7266], ["O", 0.598, 0.9451, 0.5975], ["Mg", 0.8741, 0.4655, 0.7494], ["O", 0.9763, 0.7458, 0.9577], ["O", 0.573, 0.3026, 0.7081], ["Mg", 0.9369, 0.598, 0.8188], ["O", 0.4104, 0.7072, 0.8263], ["O", 0.9992, 0.9914, 0.8042], ["O", 0.1271, 0.0741, 0.4728], ["Mg", 0.4807, 0.9403, 0.5462], ["O", 0.1884, 0.3974, 0.7644], ["Mg", 0.2515, 0.832, 0.5901], ["O", 0.2932, 0.8812, 0.6421], ["O", 0.9798, 0.3666, 0.8845], ["O", 0.7608, 0.0656, 0.5405], ["O", 0.8436, 0.4689, 0.8364], ["O", 0.7472, 0.232, 0.6638], ["O", 0.736, 0.7103, 0.5063], ["Mg", 0.8051, 0.7038, 0.5634], ["O", 0.505, 0.7618, 0.6439], ["Mg", 0.3745, 0.1842, 0.7716], ["O", 0.9468, 0.0394, 0.5798], ["O", 0.5414, 0.3441, 0.5421], ["Mg", 0.2037, 0.838, 0.891], ["Mg", 0.8835, 0.9883, 0.7616], ["Al", 0.1311, 0.0576, 0.9002], ["Mg", 0.6386, 0.1565, 0.5245], ["O", 0.8917, 0.3723, 0.4634], ["Mg", 0.2269, 0.478, 0.8176], ["O", 0.3355, 0.7017, 0.5742], ["O", 0.9983, 0.4958, 0.6247], ["O", 0.4583, 0.8116, 0.9584], ["Mg", 0.741, 0.2017, 0.8518], ["Mg", 0.31, 0.0352, 0.6613], ["O", 0.8465, 0.2618, 0.5708], ["O", 0.3144, 0.1977, 0.7142], ["O", 0.1517, 0.1474, 0.9871], ["Al", 0.7481, 0.6522, 0.6681], ["O", 0.3407, 0.6832, 0.688], ["O", 0.4668, 0.3121, 0.7768], ["Mg", 0.9731, 0.2546, 0.6977], ["Mg", 0.3803, 0.7092, 0.9204], ["Mg", 0.9021, 0.6086, 0.9415], ["Mg", 0.1737, 0.9666, 0.8105], ["O", 0.4787, 0.5901, 0.9043], ["O", 0.2855, 0.4291, 0.6108], ["Al", 0.0912, 0.2974, 0.7753], ["Al", 0.1549, 0.6095, 0.945], ["O", 0.888, 0.6359, 0.6792], ["O", 0.3889, 0.477, 0.822], ["Al", 0.5219, 0.0597, 0.612], ["O", 0.7796, 0.6265, 0.9041], ["O", 0.227, 0.1279, 0.6248], ["Mg", 0.9624, 0.3721, 0.5889], ["O", 0.5884, 0.1694, 0.5858], ["Al", 0.6339, 0.9703, 0.9008], ["O", 0.2252, 0.0395, 0.8614], ["O", 0.8066, 0.0342, 0.644], ["O", 0.1923, 0.0897, 0.5422], ["O", 0.3457, 0.484, 0.5382], ["Al", 0.7649, 0.1097, 0.688], ["O", 0.3493, 0.2413, 0.5639], ["Mg", 0.7832, 0.3066, 0.9537], ["O", 0.6296, 0.6451, 0.9763], ["Al", 0.4512, 0.347, 0.8258], ["O", 0.5642, 0.5665, 0.563], ["O", 0.1254, 0.6256, 0.9955], ["O", 0.1913, 0.0005, 0.6999], ["Al", 0.8757, 0.3198, 0.5147], ["O", 0.4875, 0.54, 0.6319], ["O", 0.8077, 0.4719, 0.957], ["O", 0.7257, 0.794, 0.6738], ["O", 0.6319, 0.8239, 0.8861], ["Mg", 0.5243, 0.0132, 0.7069], ["Mg", 0.2496, 0.7448, 0.8135], ["O", 0.9507, 0.6578, 0.554], ["O", 0.5248, 0.0444, 0.5035], ["O", 0.9048, 0.4075, 0.6973], ["Mg", 0.7517, 0.9823, 0.5873], ["O", 0.4039, 0.3074, 0.9437], ["Mg", 0.2373, 0.3429, 0.7108], ["O", 0.1397, 0.5418, 0.5524], ["O", 0.2235, 0.4159, 0.8774], ["O", 0.1706, 0.1965, 0.911], ["O", 0.9322, 0.4341, 0.5371], ["Mg", 0.2701, 0.5648, 0.5826], ["O", 0.3159, 0.0251, 0.9551], ["O", 0.8576, 0.1436, 0.7286], ["O", 0.3638, 0.8556, 0.8928], ["O", 0.868, 0.739, 0.8293], ["O", 0.9061, 0.875, 0.8923], ["O", 0.3291, 0.4369, 0.4595], ["Al", 0.3993, 0.4261, 0.6398], ["Mg", 0.6246, 0.6627, 0.9191], ["O", 0.4086, 0.8989, 0.7108], ["O", 0.9693, 0.1972, 0.5149], ["O", 0.9159, 0.9726, 0.964], ["Al", 0.3917, 0.8099, 0.6699], ["Mg", 0.4747, 0.6763, 0.5965], ["Mg", 0.6915, 0.4578, 0.8183], ["O", 0.6331, 0.6074, 0.8143], ["O", 0.2248, 0.7029, 0.9186], ["Mg", 0.2401, 0.3578, 0.558], ["O", 0.6785, 0.009, 0.7071], ["O", 0.4709, 0.3091, 0.6279], ["Mg", 0.6345, 0.0237, 0.8065], ["O", 0.2559, 0.5081, 0.9567], ["Mg", 0.1145, 0.5482, 0.7532], ["O", 0.8796, 0.2335, 0.8283], ["O", 0.8134, 0.8381, 0.5939], ["Al", 0.4864, 0.4703, 0.5319], ["Al", 0.9435, 0.0617, 0.6305], ["O", 0.7476, 0.3097, 0.8962], ["O", 0.9913, 0.0965, 0.8887], ["O", 0.1004, 0.2529, 0.8238], ["O", 0.7474, 0.2593, 0.4977], ["Mg", 0.4933, 0.6112, 0.685], ["Mg", 0.8573, 0.8834, 0.667], ["Al", 0.4103, 0.933, 0.9337], ["O", 0.2569, 0.0797, 0.777], ["O", 0.7038, 0.6484, 0.6151], ["Mg", 0.1514, 0.457, 0.6387], ["Al", 0.9841, 0.8758, 0.9362], ["O", 0.3053, 0.8877, 0.5397], ["O", 0.0931, 0.2047, 0.7367], ["O", 0.5266, 0.5402, 0.4885], ["O", 0.272, 0.867, 0.7801], ["O", 0.1879, 0.2927, 0.5004], ["Mg", 0.1283, 0.8781, 0.657], ["Al", 0.2885, 0.1205, 0.5783], ["O", 0.3487, 0.9115, 0.4629], ["O", 0.6953, 0.4125, 0.6217], ["Mg", 0.9044, 0.7157, 0.7312], ["Al", 0.6244, 0.5256, 0.6097], ["Mg", 0.7201, 0.2626, 0.6088], ["Mg", 0.8197, 0.2457, 0.7739], ["O", 0.3782, 0.228, 0.8425], ["Al", 0.2025, 0.1125, 0.7307], ["O", 0.7254, 0.4228, 0.7631], ["Mg", 0.0618, 0.6457, 0.5967], ["O", 0.1903, 0.6162, 0.6302], ["O", 0.1373, 0.3236, 0.6688], ["O", 0.1323, 0.8218, 0.8411], ["Al", 0.1125, 0.1744, 0.5116], ["O", 0.1124, 0.9308, 0.9236], ["Mg", 0.9948, 0.1284, 0.8327], ["Al", 0.0864, 0.4631, 0.8822], ["Mg", 0.4976, 0.5799, 0.847], ["Mg", 0.9706, 0.8781, 0.5892], ["Al", 0.8813, 0.133, 0.5497], ["Mg", 0.4794, 0.832, 0.8521], ["Mg", 0.2343, 0.5385, 0.4986], ["O", 0.6592, 0.5539, 0.6878], ["Mg", 0.7936, 0.768, 0.879], ["O", 0.9634, 0.5942, 0.7622], ["O", 0.4029, 0.0357, 0.5849], ["O", 0.3714, 0.41, 0.6896], ["Mg", 0.3991, 0.9605, 0.7738], ["Mg", 0.6518, 0.5735, 0.7496], ["O", 0.495, 0.0858, 0.756], ["O", 0.0676, 0.5455, 0.4808], ["O", 0.471, 0.0841, 0.6594], ["Mg", 0.8493, 0.024, 0.907], ["O", 0.7461, 0.7002, 0.7462], ["Mg", 0.5897, 0.6632, 0.5166], ["O", 0.0448, 0.554, 0.9187], ["Mg", 0.7298, 0.7461, 0.7995], ["Mg", 0.3943, 0.0625, 0.8594], ["O", 0.1381, 0.7698, 0.6981], ["O", 0.9912, 0.936, 0.6449], ["Mg", 0.723, 0.8587, 0.7287], ["Al", 0.9495, 0.3643, 0.8317], ["O", 0.0614, 0.4949, 0.8325], ["Al", 0.4812, 0.2699, 0.5791], ["O", 0.4994, 0.7814, 0.5327], ["O", 0.1019, 0.8036, 0.5996], ["Mg", 0.5881, 0.2204, 0.7565], ["Mg", 0.6511, 0.8138, 0.6254], ["Mg", 0.3915, 0.606, 0.7806], ["Al", 0.1263, 0.229, 0.6308], ["Al", 0.9696, 0.518, 0.6742], ["O", 0.1069, 0.2995, 0.5868], ["O", 0.7147, 0.0484, 0.8678], ["O", 0.7273, 0.9092, 0.7846], ["O", 0.9323, 0.2503, 0.9617], ["O", 0.1105, 0.5419, 0.6952], ["O", 0.8875, 0.8739, 0.723], ["O", 0.6862, 0.1786, 0.7972], ["Al", 0.1992, 0.6541, 0.6787], ["Mg", 0.4512, 0.2382, 0.679], ["O", 0.2902, 0.6937, 0.4894], ["Mg", 0.2427, 0.9843, 0.5022], ["O", 0.4932, 0.5654, 0.7408], ["Mg", 0.2255, 0.2497, 0.8603], ["Mg", 0.9763, 0.8576, 0.8385], ["O", 0.4987, 0.0185, 0.9064], ["O", 0.7146, 0.9961, 0.9422], ["Mg", 0.0113, 0.2394, 0.9146], ["O", 0.2314, 0.6118, 0.784]]}, "structure_after_r2scan": {"lattice_angstrom": [[12.272, 0.0, 0.0], [0.0, 12.272, 0.0], [0.0, 0.0, 34.357]], "sites_fractional": [["Ga", 0.0298, 0.0246, 0.4324], ["Ga", 0.257, 0.2949, 0.4511], ["Ga", 0.9847, 0.467, 0.4428], ["Ga", 0.2903, 0.7699, 0.4436], ["Ga", 0.474, 0.9881, 0.4544], ["Ga", 0.7658, 0.2837, 0.4456], ["Ga", 0.458, 0.4871, 0.4425], ["Ga", 0.7481, 0.7314, 0.4548], ["Sb", 0.1217, 0.3686, 0.3973], ["Sb", 0.3718, 0.1359, 0.4093], ["Sb", 0.1267, 0.8605, 0.4012], ["Sb", 0.3798, 0.6332, 0.3951], ["Sb", 0.6134, 0.3762, 0.4032], ["Sb", 0.8672, 0.1303, 0.4021], ["Sb", 0.6225, 0.8729, 0.4107], ["Sb", 0.8708, 0.6185, 0.4049], ["Ga", 0.9964, 0.2456, 0.355], ["Ga", 0.2527, 0.0048, 0.3603], ["Ga", 0.9934, 0.7437, 0.3572], ["Ga", 0.2472, 0.5004, 0.3562], ["Ga", 0.4962, 0.2446, 0.3583], ["Ga", 0.7459, 0.994, 0.3594], ["Ga", 0.5111, 0.758, 0.3562], ["Ga", 0.743, 0.4984, 0.3582], ["Sb", 0.125, 0.125, 0.3125], ["Sb", 0.375, 0.375, 0.3125], ["Sb", 0.125, 0.625, 0.3125], ["Sb", 0.375, 0.875, 0.3125], ["Sb", 0.625, 0.125, 0.3125], ["Sb", 0.875, 0.375, 0.3125], ["Sb", 0.625, 0.625, 0.3125], ["Sb", 0.875, 0.875, 0.3125], ["Ga", 0.0, 0.0, 0.2679], ["Ga", 0.25, 0.25, 0.2679], ["Ga", 0.0, 0.5, 0.2679], ["Ga", 0.25, 0.75, 0.2679], ["Ga", 0.5, 0.0, 0.2679], ["Ga", 0.75, 0.25, 0.2679], ["Ga", 0.5, 0.5, 0.2679], ["Ga", 0.75, 0.75, 0.2679], ["Sb", 0.125, 0.375, 0.2232], ["Sb", 0.375, 0.125, 0.2232], ["Sb", 0.125, 0.875, 0.2232], ["Sb", 0.375, 0.625, 0.2232], ["Sb", 0.625, 0.375, 0.2232], ["Sb", 0.875, 0.125, 0.2232], ["Sb", 0.625, 0.875, 0.2232], ["Sb", 0.875, 0.625, 0.2232], ["Ga", 0.0, 0.25, 0.1786], ["Ga", 0.25, 0.0, 0.1786], ["Ga", 0.0, 0.75, 0.1786], ["Ga", 0.25, 0.5, 0.1786], ["Ga", 0.5, 0.25, 0.1786], ["Ga", 0.75, 0.0, 0.1786], ["Ga", 0.5, 0.75, 0.1786], ["Ga", 0.75, 0.5, 0.1786], ["Sb", 0.125, 0.125, 0.1339], ["Sb", 0.375, 0.375, 0.1339], ["Sb", 0.125, 0.625, 0.1339], ["Sb", 0.375, 0.875, 0.1339], ["Sb", 0.625, 0.125, 0.1339], ["Sb", 0.875, 0.375, 0.1339], ["Sb", 0.625, 0.625, 0.1339], ["Sb", 0.875, 0.875, 0.1339], ["Ga", 0.9969, 0.9995, 0.0895], ["Ga", 0.2556, 0.2476, 0.0884], ["Ga", 0.0005, 0.4951, 0.0894], ["Ga", 0.2519, 0.7519, 0.089], ["Ga", 0.5076, 0.9982, 0.0868], ["Ga", 0.746, 0.2531, 0.0868], ["Ga", 0.4986, 0.5021, 0.0903], ["Ga", 0.7512, 0.7501, 0.0894], ["Sb", 0.12, 0.3644, 0.0454], ["Sb", 0.3879, 0.1307, 0.0421], ["Sb", 0.1246, 0.8761, 0.0443], ["Sb", 0.383, 0.6304, 0.0452], ["Sb", 0.6128, 0.3829, 0.0419], ["Sb", 0.8664, 0.1142, 0.0441], ["Sb", 0.6405, 0.8751, 0.0408], ["Sb", 0.8673, 0.6159, 0.046], ["Ga", 0.0209, 0.2064, 0.0031], ["Ga", 0.2366, 0.0184, 0.0032], ["Ga", 0.0205, 0.7191, 0.0082], ["Ga", 0.2343, 0.5137, 0.0099], ["Ga", 0.4975, 0.2673, 0.9876], ["Ga", 0.7817, 0.9735, 0.989], ["Ga", 0.5282, 0.7347, 0.9993], ["Ga", 0.7193, 0.5237, 0.9962], ["O", 0.9973, 0.1586, 0.6448], ["Al", 0.0081, 0.5363, 0.5287], ["Mg", 0.2771, 0.1809, 0.9507], ["Mg", 0.6827, 0.3606, 0.6776], ["Mg", 0.4638, 0.3905, 0.7317], ["Al", 0.3461, 0.7502, 0.5259], ["Mg", 0.3458, 0.4332, 0.9166], ["Mg", 0.5889, 0.2879, 0.9062], ["O", 0.4649, 0.9608, 0.8226], ["O", 0.6232, 0.2538, 0.9604], ["O", 0.9557, 0.335, 0.7761], ["Mg", 0.812, 0.4379, 0.8925], ["O", 0.57, 0.3429, 0.852], ["Mg", 0.2338, 0.8421, 0.725], ["O", 0.5966, 0.9267, 0.5951], ["Mg", 0.8715, 0.445, 0.7478], ["O", 0.9705, 0.7328, 0.9569], ["O", 0.5607, 0.2871, 0.7068], ["Mg", 0.9285, 0.5801, 0.8176], ["O", 0.406, 0.6912, 0.8263], ["O", 0.0015, 0.9776, 0.8011], ["O", 0.1215, 0.0665, 0.47], ["Mg", 0.4984, 0.9275, 0.5432], ["O", 0.1859, 0.3758, 0.7638], ["Mg", 0.2408, 0.8106, 0.5892], ["O", 0.2869, 0.8592, 0.6412], ["O", 0.9747, 0.3514, 0.8838], ["O", 0.7611, 0.0496, 0.5389], ["O", 0.8378, 0.4499, 0.8354], ["O", 0.7355, 0.2145, 0.6629], ["O", 0.7297, 0.7006, 0.5054], ["Mg", 0.7974, 0.6834, 0.5637], ["O", 0.503, 0.7463, 0.6438], ["Mg", 0.3715, 0.1648, 0.7717], ["O", 0.9435, 0.0171, 0.5789], ["O", 0.5397, 0.3379, 0.5438], ["Mg", 0.2003, 0.8247, 0.8893], ["Mg", 0.9291, 0.9911, 0.7494], ["Al", 0.124, 0.0413, 0.899], ["Mg", 0.6408, 0.1412, 0.5226], ["O", 0.8879, 0.3632, 0.4631], ["Mg", 0.2244, 0.46, 0.8177], ["O", 0.3356, 0.6877, 0.5724], ["O", 0.9976, 0.4778, 0.6242], ["O", 0.4538, 0.7991, 0.9579], ["Mg", 0.7323, 0.181, 0.8495], ["Mg", 0.3037, 0.0124, 0.6597], ["O", 0.8454, 0.2432, 0.5706], ["O", 0.3111, 0.1816, 0.713], ["O", 0.1539, 0.1412, 0.9891], ["Al", 0.7449, 0.632, 0.6689], ["O", 0.3385, 0.6652, 0.6879], ["O", 0.4615, 0.2937, 0.7769], ["Mg", 0.9766, 0.2387, 0.6948], ["Mg", 0.379, 0.6981, 0.9181], ["Mg", 0.8991, 0.5945, 0.94], ["Mg", 0.1709, 0.9493, 0.8092], ["O", 0.4761, 0.5744, 0.9044], ["O", 0.2846, 0.4108, 0.608], ["Al", 0.0872, 0.2773, 0.7747], ["Al", 0.1547, 0.5954, 0.9433], ["O", 0.8857, 0.6162, 0.6791], ["O", 0.3873, 0.4571, 0.824], ["Al", 0.5163, 0.0394, 0.6093], ["O", 0.776, 0.6121, 0.9029], ["O", 0.2267, 0.1067, 0.6218], ["Mg", 0.9614, 0.3548, 0.5883], ["O", 0.5838, 0.1511, 0.5839], ["Al", 0.6294, 0.9547, 0.9006], ["O", 0.2169, 0.0213, 0.8606], ["O", 0.8018, 0.0177, 0.6427], ["O", 0.1903, 0.0795, 0.539], ["O", 0.3417, 0.4698, 0.536], ["Al", 0.7604, 0.0932, 0.6865], ["O", 0.3508, 0.2211, 0.5619], ["Mg", 0.781, 0.2928, 0.9544], ["O", 0.6268, 0.6345, 0.9762], ["Al", 0.4469, 0.3257, 0.8262], ["O", 0.5595, 0.5612, 0.562], ["O", 0.1268, 0.6187, 0.9937], ["O", 0.1846, 0.982, 0.6992], ["Al", 0.8737, 0.3059, 0.5141], ["O", 0.4845, 0.5214, 0.6308], ["O", 0.804, 0.4589, 0.957], ["O", 0.7216, 0.774, 0.6749], ["O", 0.6257, 0.8082, 0.8859], ["Mg", 0.5227, 0.9916, 0.7054], ["Mg", 0.2438, 0.7264, 0.8124], ["O", 0.9446, 0.6427, 0.5545], ["O", 0.5305, 0.033, 0.5008], ["O", 0.9091, 0.3881, 0.6966], ["Mg", 0.7502, 0.9652, 0.5857], ["O", 0.4017, 0.2927, 0.944], ["Mg", 0.232, 0.3271, 0.7093], ["O", 0.1353, 0.5302, 0.5519], ["O", 0.2184, 0.3996, 0.8777], ["O", 0.1644, 0.179, 0.9108], ["O", 0.9294, 0.4193, 0.5371], ["Mg", 0.2683, 0.5491, 0.5808], ["O", 0.3147, 0.0129, 0.9556], ["O", 0.8622, 0.1271, 0.7243], ["O", 0.3614, 0.8448, 0.8916], ["O", 0.8574, 0.7234, 0.8265], ["O", 0.9023, 0.8593, 0.8907], ["O", 0.3254, 0.4275, 0.4569], ["Al", 0.395, 0.4081, 0.6385], ["Mg", 0.6215, 0.6486, 0.9186], ["O", 0.4018, 0.8824, 0.7094], ["O", 0.9668, 0.1835, 0.5139], ["O", 0.9122, 0.9597, 0.9629], ["Al", 0.388, 0.7915, 0.6691], ["Mg", 0.4681, 0.659, 0.5982], ["Mg", 0.686, 0.4291, 0.8174], ["O", 0.6242, 0.5755, 0.8135], ["O", 0.2236, 0.6868, 0.9156], ["Mg", 0.2421, 0.339, 0.556], ["O", 0.6784, 0.9912, 0.7074], ["O", 0.4654, 0.2895, 0.6275], ["Mg", 0.6083, 0.0042, 0.7965], ["O", 0.2561, 0.4959, 0.9566], ["Mg", 0.1121, 0.5285, 0.753], ["O", 0.872, 0.2167, 0.8272], ["O", 0.8047, 0.8192, 0.5932], ["Al", 0.4831, 0.4614, 0.5313], ["Al", 0.9398, 0.0405, 0.6295], ["O", 0.7466, 0.2895, 0.8971], ["O", 0.985, 0.0801, 0.8878], ["O", 0.0929, 0.236, 0.8237], ["O", 0.7444, 0.2488, 0.497], ["Mg", 0.4878, 0.589, 0.6851], ["Mg", 0.8476, 0.8694, 0.6696], ["Al", 0.4075, 0.9205, 0.9328], ["O", 0.2545, 0.0603, 0.7754], ["O", 0.7019, 0.6293, 0.6156], ["Mg", 0.1511, 0.4358, 0.6368], ["Al", 0.9792, 0.8617, 0.9347], ["O", 0.2665, 0.8626, 0.5367], ["O", 0.0873, 0.1814, 0.7366], ["O", 0.5236, 0.5291, 0.4877], ["O", 0.2651, 0.8468, 0.7784], ["O", 0.1855, 0.2832, 0.4985], ["Mg", 0.1204, 0.8533, 0.656], ["Al", 0.2887, 0.0997, 0.575], ["O", 0.3456, 0.9036, 0.4622], ["O", 0.688, 0.394, 0.6191], ["Mg", 0.8997, 0.6953, 0.7319], ["Al", 0.6206, 0.5096, 0.6077], ["Mg", 0.7169, 0.2447, 0.6074], ["Mg", 0.8141, 0.2291, 0.7719], ["O", 0.3688, 0.2101, 0.8423], ["Al", 0.2013, 0.095, 0.7293], ["O", 0.7247, 0.3914, 0.7624], ["Mg", 0.0576, 0.6242, 0.5972], ["O", 0.1912, 0.5963, 0.6294], ["O", 0.1352, 0.3009, 0.6668], ["O", 0.1261, 0.805, 0.8399], ["Al", 0.1103, 0.1646, 0.5094], ["O", 0.1087, 0.9156, 0.9234], ["Mg", 0.9872, 0.1111, 0.8317], ["Al", 0.0813, 0.4476, 0.8814], ["Mg", 0.4915, 0.5651, 0.8471], ["Mg", 0.9622, 0.853, 0.5896], ["Al", 0.8822, 0.1157, 0.549], ["Mg", 0.4785, 0.8206, 0.8481], ["Mg", 0.2294, 0.5258, 0.497], ["O", 0.6552, 0.5313, 0.6871], ["Mg", 0.7877, 0.7542, 0.8769], ["O", 0.9613, 0.5735, 0.7617], ["O", 0.401, 0.0104, 0.5802], ["O", 0.3609, 0.4008, 0.6879], ["Mg", 0.3909, 0.9415, 0.7716], ["Mg", 0.648, 0.5437, 0.748], ["O", 0.4927, 0.0675, 0.7542], ["O", 0.0622, 0.535, 0.4808], ["O", 0.4661, 0.0606, 0.6569], ["Mg", 0.8429, 0.0081, 0.9063], ["O", 0.745, 0.6696, 0.7458], ["Mg", 0.5802, 0.6571, 0.5144], ["O", 0.0426, 0.5385, 0.9185], ["Mg", 0.7093, 0.7132, 0.7988], ["Mg", 0.3837, 0.0466, 0.8594], ["O", 0.1336, 0.7473, 0.6975], ["O", 0.9827, 0.9156, 0.6463], ["Mg", 0.715, 0.8367, 0.7318], ["Al", 0.945, 0.3461, 0.8306], ["O", 0.0568, 0.4795, 0.832], ["Al", 0.48, 0.2554, 0.5783], ["O", 0.4868, 0.778, 0.5252], ["O", 0.0932, 0.781, 0.602], ["Mg", 0.5841, 0.2077, 0.7549], ["Mg", 0.6508, 0.7955, 0.6252], ["Mg", 0.3905, 0.5891, 0.7804], ["Al", 0.1253, 0.2078, 0.6281], ["Al", 0.9697, 0.5, 0.6738], ["O", 0.1065, 0.2832, 0.5852], ["O", 0.7144, 0.0332, 0.8699], ["O", 0.653, 0.8566, 0.7842], ["O", 0.9312, 0.238, 0.962], ["O", 0.1107, 0.5203, 0.6947], ["O", 0.881, 0.8574, 0.726], ["O", 0.6823, 0.1532, 0.7939], ["Al", 0.1979, 0.6329, 0.6781], ["Mg", 0.4461, 0.2143, 0.6773], ["O", 0.287, 0.6786, 0.4867], ["Mg", 0.2314, 0.9699, 0.4994], ["O", 0.4889, 0.5428, 0.7404], ["Mg", 0.2177, 0.2345, 0.86], ["Mg", 0.9702, 0.8404, 0.8354], ["O", 0.4956, 0.0074, 0.9063], ["O", 0.7076, 0.9742, 0.9431], ["Mg", 0.0043, 0.2234, 0.9136], ["O", 0.2303, 0.5913, 0.7836]]}, "definitions": "The barrier for holes is the channel's valence edge less the insulator's, and that for electrons is the insulator's conduction edge less the channel's. By our own rule, the glass's valence edge passes over one filled level for every 20 anions, which in oxides usually puts it 0.2 to 0.7 eV under the highest, and with nitrogen can put it further. Its conduction edge passes over up to as many empty levels that are spread over fewer than ten atoms.", "run_times": ["r²SCAN and HSE06 on the channel's crystal in our DFT code (8 atoms): 64 s on 16 vCPUs (AMD EPYC).", "melt, quench and vibrations of the glass with PET-MAD, 6 runs (129 atoms): 3,215 to 3,412 s each on 4 vCPUs (AMD EPYC).", "r²SCAN relaxation of the glass in our DFT code, 6 runs (129 atoms): 93 to 545 s each on 16 vCPUs (AMD EPYC, Intel Xeon).", "levels of the glass in our DFT code, once with HSE06 and twice with dielectric-dependent PBE0, 6 runs (129 atoms): 276 to 616 s each on 16 vCPUs (AMD EPYC, Intel Xeon).", "melt and quench of the insulator on the channel with PET-MAD, 10 runs (300 atoms): 739 to 4,702 s each on 16 vCPUs (AMD EPYC, Intel Xeon).", "r²SCAN relaxation of the stack in our DFT code, 10 runs (300 atoms): 283 to 785 s each on 16 vCPUs (AMD EPYC, Intel Xeon)."]}